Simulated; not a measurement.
{"title": "On fluorinated β-Ga₂O₃(010), with 11.6 F per nm², one Ga atom takes 1 acnac in exchange for the surface's halide", "sort": "ligand exchange", "process": "A model of a step in thermal atomic layer etching. Materials and reagents are varied systematically, so this pair needn't be a known or workable etch.", "surface": "fluorinated β-Ga₂O₃(010), with 11.6 F per nm². The reacting atom is one of the top Ga atoms, chosen for its bonds to F. It starts with 3 F and 2 O as neighbours, of which no F is terminal.", "notation": "Each energy is that of its equation's right side less the left, so it's negative where energy is released. What isn't in square brackets is a gas. acnac is 4-iminopent-2-en-2-olate.", "series": [{"series": "On fluorides and fluorinated surfaces, a metal atom takes 1 acnac in exchange for the surface's halide", "what_changes": "the surface", "here": "fluorinated β-Ga₂O₃(010), with 11.6 F per nm²"}, {"series": "On fluorinated β-Ga₂O₃(010), with 11.6 F per nm², one Ga atom takes 1 of an anionic ligand in exchange for the surface's halide", "what_changes": "the ligand", "here": "acnac"}, {"series": "On fluorinated β-Ga₂O₃(010), with 11.6 F per nm², one Ga atom takes one acnac after another", "what_changes": "their number", "here": 1}], "method": {"slab": "The slab was cut from the bulk crystal, with 6 planes, of which the lowest 2 are held. Some of the top layer's O were each exchanged for two F, at places that were sought with the learned potential PET-MAD and ranked in r²SCAN+rVV10. Its back has the same ending, which is held too. For this record DFT relaxed all but the 48 held atoms of the slab's 136 (Ga₄₈O₅₆F₃₂), in a periodic cell of 11.59 by 12.21 Å at 104° (1.37 nm²) that is 30 Å high.", "dft": "Plane-wave PAW DFT in our DFT code, with a cutoff of 570 eV (around which the plane waves fade out), the Γ point alone, Gaussian smearing of 0.02 eV and a dipole correction. Each gas is one molecule in a box, at the same cutoff. Structures were converged on r²SCAN+rVV10's own forces, to 0.03 eV/Å unless a doubt says otherwise, by our optimiser, in which a learned potential only chooses the next point. Each energy is then a single point with a search for lower electronic states, magnetic ones included. The values in HSE06-D3(BJ), rev-vdW-DF2, RPBE and ωB97M-V are such single points on r²SCAN+rVV10's structures, and not those methods' own minima or saddles. RPBE has no dispersion term, so can put a state that dispersion binds, as it does a large adsorbed molecule, far too high.", "search": "Each changed surface was searched with the potential PET-MAD-S 1.6, learned from r²SCAN without spin, with D3(BJ) added, in 144 to 624 relaxations from random starts, short hot dynamics, ligands placed anew and hops of anions. Only forms in which every ligand is whole and bonded to the reacting atom, and no other metal atom has moved by over 1.6 Å, were counted. Those counts include a deeper search, from new starts and with more moves of anions, for the surface without its Ga atom and 3 F. The vacancy was also searched without the limit on moves. Molecules' shapes and spins were searched with the learned potential OrbMol-v2. DFT relaxed the lowest one or few of each, and its own lowest is given. A lower form may exist."}, "known_errors": ["This sort missed our check against the temperatures at which chlorosilanes and TiCl₄ begin to etch fluoride powders, which tests only an order. Over 17 cases, the energy of an atom's whole removal from one flat face in r²SCAN+rVV10 put 28 of 38 like pairs (74%) in the measured order, where the mark was 75% and chance gives 50%. Those cases rest on seven slabs, and no other ligand or sort of surface was tested.", "A search with twice the effort and another seed led DFT to a form of one of the changed surfaces over 0.1 eV lower in 11 of 46 repeated cases (by up to 1.33 eV). Those repeats were made without any deeper search. On halides, slabs with 1.5 to 2.1 times the atoms changed 12 cases' energies by 0.076 eV on average (2.1% of their mean size), and by at most 0.22. VASP, on the same structures and where it found the same total moments, changed 26 cases' energies by 0.035 eV on average (1.3% of their mean size), and by at most 0.18. A finer k-mesh changed 24 cases' energies by 0.007 eV on average (0.2% of their mean size), and by at most 0.08.", "With two or more ligands on the atom, one search alone can miss a far lower form. ", "Molecules and crystals passed our check of the changes between like cases, against measured or tabulated enthalpies, which include the vibrations that these energies lack. r²SCAN+rVV10's mean errors, with their shares of the enthalpies' mean size, were 0.17 eV (5%) for 19 sublimations of halides, 0.10 eV (9%) for 13 gaseous dimers and adducts, 0.31 eV (33%) for 9 gas reactions that each exchange two to four F for Cl (half of it from InF₃ alone) and 0.33 eV (35%) for 4 reactions that form gaseous acetylacetonates. In the first two groups its values mostly lie above the enthalpies. On r²SCAN+rVV10's structures the four shares were 4, 8, 50 and 52% in HSE06-D3(BJ); 11, 10, 39 and 46% in rev-vdW-DF2; 43, 42, 41 and 53% in RPBE; 4, 5, 35 and 24% in ωB97M-V.", "Energies are electronic ones, extrapolated to no smearing, with no zero-point, thermal or entropy terms and no spin–orbit coupling. They hold for this slab and coverage, and the slab's size wasn't varied for this case.", "These are differences between minima. No barrier was calculated, nor any decomposition of the ligands, and each gas is the one written molecule, though some would condense or form larger ones."], "values": [{"quantity": "energy to take up the last ligand from its acid", "definition": "[the starting surface] + Hacnac → [the surface with 1 acnac on its Ga atom and 1 F fewer] + HF", "eV": {"r²SCAN+rVV10": -1.35, "HSE06-D3(BJ)": -1.4, "rev-vdW-DF2": -1.16, "RPBE": -0.3, "ωB97M-V": -1.4}, "agreement": "The 4 methods with dispersion agree on the sign, and span 0.24 eV, or 18% of r²SCAN+rVV10's value. RPBE, without dispersion, has the same sign as r²SCAN+rVV10."}, {"quantity": "energy for the atom to leave with its ligands", "definition": "[the surface with 1 acnac on its Ga atom and 1 F fewer] → [the surface without its Ga atom and 3 F] + GaF₂(acnac)", "eV": {"r²SCAN+rVV10": 5.16, "HSE06-D3(BJ)": 4.61, "rev-vdW-DF2": 4.15, "RPBE": 1.72, "ωB97M-V": 5.14}, "agreement": "The 4 methods with dispersion agree on the sign, and span 1.01 eV, or 20% of r²SCAN+rVV10's value. RPBE, without dispersion, has the same sign as r²SCAN+rVV10."}, {"quantity": "energy for the atom to leave as its plain halide", "definition": "[the starting surface] → [the surface without its Ga atom and 3 F] + GaF₃", "eV": {"r²SCAN+rVV10": 4.97, "HSE06-D3(BJ)": 4.35, "rev-vdW-DF2": 3.98, "RPBE": 2.21, "ωB97M-V": 4.9}, "agreement": "The 4 methods with dispersion agree on the sign, and span 0.99 eV, or 20% of r²SCAN+rVV10's value. RPBE, without dispersion, has the same sign as r²SCAN+rVV10."}, {"quantity": "energy of the whole removal from this site", "definition": "[the starting surface] + Hacnac → [the surface without its Ga atom and 3 F] + GaF₂(acnac) + HF", "eV": {"r²SCAN+rVV10": 3.81, "HSE06-D3(BJ)": 3.2, "rev-vdW-DF2": 2.99, "RPBE": 1.42, "ωB97M-V": 3.75}, "agreement": "The 4 methods with dispersion agree on the sign, and span 0.82 eV, or 22% of r²SCAN+rVV10's value. RPBE, without dispersion, has the same sign as r²SCAN+rVV10."}, {"quantity": "energy of the vacancy's healing", "definition": "[the surface without its Ga atom and 3 F] → [the surface without its Ga atom and 3 F, with its other metal atoms free to change sites]", "eV": {"r²SCAN+rVV10": -1.22, "HSE06-D3(BJ)": -1.05, "rev-vdW-DF2": -0.94, "RPBE": -0.64, "ωB97M-V": -1.12}, "agreement": "The 4 methods with dispersion agree on the sign, and span 0.28 eV, or 23% of r²SCAN+rVV10's value. RPBE, without dispersion, has the same sign as r²SCAN+rVV10."}], "notes": ["The energies of leaving and removal are to the vacancy at the atom's own site. Adding the energy of healing gives them once its neighbours have moved."], "states": {"about": "All of these are r²SCAN+rVV10's, unless a key names another method. An atom's number is its place in the cell, and a bonded neighbour is any atom within about 1.3 times the sum of the covalent radii. A slab's gap and edges are those of the whole thin slab at its k-points, surface states and underside included, so they aren't the material's own. Where a molecule has no bound empty level, its LUMO is a state of its box. The dipole is the whole cell's, and is positive where its positive end is on top. Numbers differ from state to state. Positions are those of the reacting atom, its ligands and their bonded neighbours, or of the atoms around a vacancy, with the vacuum along +z.", "each": [{"state": "the starting surface", "formula": "Ga₄₈O₅₆F₃₂", "bonded_neighbours_Å": {"Ga125": "O102 1.85, O116 1.87, F109 1.93, F131 1.94, F129 1.98"}, "bonds_that_tie_it_to_the_surface_Å": {"Ga125": [1.85, 1.87, 1.93, 1.94, 1.98]}, "bader_charges_e": {"Ga125": 2.11}, "gap_eV": {"r²SCAN+rVV10": 3.34, "HSE06-D3(BJ)": 4.58}, "band_edges_from_the_vacuum_eV": {"r²SCAN+rVV10": {"highest_filled": -8.92, "lowest_empty": -5.59}, "HSE06-D3(BJ)": {"highest_filled": -9.83, "lowest_empty": -5.24}}, "dipole_e_Å": 0.0, "positions_Å": "O102 4.33 -0.01 13.62; F109 5.69 2.14 14.81; O116 2.88 2.11 14.84; Ga125 4.26 0.91 15.23; F129 5.79 0.00 16.08; F131 2.89 0.00 16.27"}, {"state": "the surface with 1 acnac on its Ga atom and 1 F fewer", "formula": "Ga₄₈C₅H₈NO₅₇F₃₁", "other_starts_relaxed_by_dft_lie_higher_by_eV": [0.0, 0.04, 0.04], "bonded_neighbours_Å": {"Ga125": "O116 1.84, O102 1.85, O136 1.89, F109 2.01, F130 2.02"}, "bonds_that_tie_it_to_the_surface_Å": {"Ga125": [1.84, 1.85, 2.01, 2.02]}, "ligands'_bonds_to_metal_atoms_Å": ["acnac: O136–Ga125 1.89, N142–Ga126 1.92"], "rise_from_its_starting_place_Å": 0.01, "bader_charges_e": {"Ga125": 2.05, "O136": -1.23, "N142": -1.35, "sum over the ligands": -0.44}, "gap_eV": {"r²SCAN+rVV10": 2.29, "HSE06-D3(BJ)": 3.13}, "band_edges_from_the_vacuum_eV": {"r²SCAN+rVV10": {"highest_filled": -6.45, "lowest_empty": -4.16}, "HSE06-D3(BJ)": {"highest_filled": -6.94, "lowest_empty": -3.81}}, "dipole_e_Å": 1.02, "positions_Å": "O102 4.29 0.03 13.65; F109 5.68 2.21 14.75; O116 2.82 2.16 14.87; Ga125 4.17 0.97 15.24; Ga126 7.38 -1.03 15.43; F130 2.72 0.03 16.28; O136 5.51 0.23 16.35; C137 5.56 0.61 17.62; C138 4.82 1.85 17.97; C139 6.24 -0.11 18.56; C140 6.86 -1.37 18.34; C141 7.16 -2.21 19.54; N142 7.16 -1.83 17.16; H143 4.90 2.09 19.03; H144 5.19 2.69 17.38; H145 3.75 1.74 17.73; H146 6.19 0.24 19.58; H147 7.81 -1.65 20.23; H148 6.24 -2.43 20.08; H149 7.66 -3.14 19.27; H150 7.57 -2.77 17.17"}, {"state": "Hacnac", "formula": "C₅H₉NO", "bonded_neighbours_Å": {"H1": "N8 1.02"}, "bader_charges_e": {"H1": 0.51, "O2": -1.21, "N8": -1.28}}, {"state": "HF", "formula": "HF", "bonded_neighbours_Å": {"H1": "F2 0.92"}, "bader_charges_e": {"H1": 0.72, "F2": -0.72}}, {"state": "the surface without its Ga atom and 3 F", "formula": "Ga₄₇O₅₆F₂₉", "other_starts_relaxed_by_dft_lie_higher_by_eV": [0.31], "bonded_neighbours_Å": {"Ga125": "F129 1.74, O103 1.90, O102 1.94, O115 1.96, O113 2.07", "O115": "Ga117 1.78, Ga99 1.89, Ga125 1.96", "O102": "Ga81 1.84, Ga98 1.87, Ga125 1.94", "Ga117": "F131 1.72, F110 1.94, O115 1.78, O90 1.88", "F129": "Ga125 1.74", "F127": "Ga124 1.72", "Ga97": "O112 1.91, O101 1.92, O85 1.93, O105 2.07, O73 2.13, F110 1.94", "Ga124": "F127 1.72, F109 1.87, O114 1.83, O101 1.87"}, "gap_eV": {"r²SCAN+rVV10": 3.19, "HSE06-D3(BJ)": 4.46}, "dipole_e_Å": -0.48, "positions_Å": "Ga97 4.27 13.74 13.60; O102 1.35 11.76 13.66; O115 -0.17 13.72 14.86; Ga117 1.11 14.94 15.05; Ga124 4.48 10.82 15.21; Ga125 -0.06 11.77 14.98; F127 4.19 11.77 16.62; F129 -0.16 11.69 16.72"}, {"state": "GaF₂(acnac)", "formula": "GaC₅H₈NOF₂", "bonded_neighbours_Å": {"Ga1": "F3 1.75, F2 1.75, O4 1.87, N10 1.91"}, "bader_charges_e": {"Ga1": 2.03, "F2": -0.75, "F3": -0.75, "O4": -1.23, "N10": -1.32}, "homo_lumo_gap_eV": {"r²SCAN+rVV10": 3.77, "HSE06-D3(BJ)": 4.59}, "positions_Å": "Ga1 8.08 9.48 7.44; F2 6.49 9.05 6.84; F3 9.20 9.95 6.18; O4 7.95 10.82 8.73; C5 8.30 10.67 9.96; C6 8.10 11.89 10.80; C7 8.81 9.51 10.52; C8 9.05 8.30 9.85; C9 9.61 7.16 10.65; N10 8.80 8.11 8.57; H11 8.39 11.73 11.84; H12 7.05 12.19 10.76; H13 8.68 12.71 10.38; H14 9.06 9.54 11.57; H15 8.90 6.87 11.42; H16 9.83 6.29 10.03; H17 10.52 7.47 11.16; H18 9.03 7.19 8.22"}, {"state": "GaF₃", "formula": "GaF₃", "bonded_neighbours_Å": {"Ga1": "F4 1.72, F2 1.72, F3 1.72"}, "bader_charges_e": {"Ga1": 2.07, "F4": -0.69}}, {"state": "the surface without its Ga atom and 3 F, with its other metal atoms free to change sites", "formula": "Ga₄₇O₅₆F₂₉", "other_starts_relaxed_by_dft_lie_higher_by_eV": [0.27, 0.5], "bonded_neighbours_Å": {"Ga124": "O112 1.88, O114 1.89, O102 1.91, O103 1.95, F127 1.94", "O114": "Ga116 1.81, Ga124 1.89, Ga99 1.94", "O102": "Ga81 1.82, Ga98 1.89, Ga124 1.91", "Ga116": "F130 1.72, F126 1.92, O114 1.81, O90 1.85", "F127": "Ga125 1.87, Ga124 1.94", "Ga97": "O85 1.89, O111 1.89, O101 1.93, O105 2.02, O73 2.20, F126 1.94", "Ga98": "O86 1.87, O112 1.88, O102 1.89, O107 1.96, O74 1.98", "Ga125": "F128 1.86, F127 1.87, F110 1.90, F109 1.90, O103 2.02, O104 2.03"}, "gap_eV": {"r²SCAN+rVV10": 3.37, "HSE06-D3(BJ)": 4.61}, "dipole_e_Å": -0.31}]}, "run_times": ["r²SCAN+rVV10 relaxation in our DFT code, with the learned potential PET-MAD choosing the steps, 11 runs (132 to 150 atoms): 33 to 411 s each on 16 vCPUs (AMD EPYC, Intel Xeon).", "r²SCAN+rVV10 single point in our DFT code, with a search for lower electronic states, 11 runs (132 to 150 atoms): 56 to 256 s each on 16 vCPUs (AMD EPYC, Intel Xeon).", "search for low forms with the learned potential PET-MAD and D3(BJ), 3 runs (132 to 150 atoms): 2,077 to 3,575 s each on 16 vCPUs (AMD EPYC, Intel Xeon).", "search for low forms with the learned potential PET-MAD and D3(BJ), 3 runs (132 to 136 atoms): 1,759 to 1,982 s each on 32 vCPUs (AMD EPYC, Intel Xeon).", "rev-vdW-DF2 single point in our DFT code, with a search for lower electronic states, 4 runs (132 to 150 atoms): 44 to 114 s each on 16 vCPUs (AMD EPYC).", "RPBE single point in our DFT code, with a search for lower electronic states, 4 runs (132 to 150 atoms): 32 to 71 s each on 16 vCPUs (AMD EPYC, Intel Xeon).", "HSE06-D3(BJ) single point in our DFT code, with a search for lower electronic states, 3 runs (132 to 136 atoms): 14 to 20 s each on one H200.", "ωB97M-V single point in our DFT code, with a search for lower electronic states, 3 runs (132 to 136 atoms): 28 to 46 s each on one H200.", "HSE06-D3(BJ) single point in our DFT code, with a search for lower electronic states (150 atoms): 19 s on one H100.", "ωB97M-V single point in our DFT code, with a search for lower electronic states (150 atoms): 46 s on one H100.", "search for a molecule's low forms with the learned potential OrbMol-v2, 4 runs (2 to 18 atoms): 16 to 110 s each on 8 vCPUs (AMD EPYC, Intel Xeon).", "r²SCAN+rVV10 relaxation of a molecule in our DFT code, with the learned potential OrbMol-v2 choosing the steps, 4 runs (2 to 18 atoms): 12 to 87 s each on 16 vCPUs (AMD EPYC, Intel Xeon).", "r²SCAN+rVV10 single point of a molecule in our DFT code, with a search for lower electronic states, 3 runs (2 to 16 atoms): 29 to 53 s each on 8 vCPUs (AMD EPYC).", "rev-vdW-DF2 single point of a molecule in our DFT code, with a search for lower electronic states, 3 runs (2 to 16 atoms): 18 to 33 s each on 8 vCPUs (AMD EPYC).", "RPBE single point of a molecule in our DFT code, with a search for lower electronic states, 3 runs (2 to 16 atoms): 9 to 18 s each on 8 vCPUs (AMD EPYC).", "HSE06-D3(BJ) single point of a molecule in our DFT code, with a search for lower electronic states (16 atoms): 19 s on one H200.", "ωB97M-V single point of a molecule in our DFT code, with a search for lower electronic states (16 atoms): 20 s on one H200.", "HSE06-D3(BJ) single point of a molecule in our DFT code, with a search for lower electronic states, 2 runs (2 to 4 atoms): 19 to 23 s each on 8 vCPUs (AMD EPYC).", "ωB97M-V single point of a molecule in our DFT code, with a search for lower electronic states, 2 runs (2 to 4 atoms): 61 to 66 s each on 8 vCPUs (AMD EPYC).", "r²SCAN+rVV10 single point of a molecule in our DFT code, with a search for lower electronic states (18 atoms): 44 s on 16 vCPUs (AMD EPYC).", "rev-vdW-DF2 single point of a molecule in our DFT code, with a search for lower electronic states (18 atoms): 46 s on 16 vCPUs (AMD EPYC).", "RPBE single point of a molecule in our DFT code, with a search for lower electronic states (18 atoms): 33 s on 16 vCPUs (AMD EPYC).", "HSE06-D3(BJ) single point of a molecule in our DFT code, with a search for lower electronic states (18 atoms): 12 s on one H100.", "ωB97M-V single point of a molecule in our DFT code, with a search for lower electronic states (18 atoms): 23 s on one H100."]}